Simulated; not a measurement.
{"formula": "SrCuScS3", "space_group": "Cmcm", "property": "phonon spectrum", "method": {"name": "harmonic phonons by finite displacements in r²SCAN", "program": "The DFT code for the forces and phonopy 4.13 for the interpolation, with our own scripts for the force constants and sums", "known_error": "In our tests of r²SCAN on insulators without moments, the highest optical frequency at Γ, without any longitudinal shift, was typically 1.3% from the measured one (91 crystals) and the entropy at 298 K 1.2% (62), with nine in ten within about 6 and 4%, but one soft polar mode was 30% too low."}, "notes": ["The force constants are from frozen waves at 6 distinct wavevectors, on a superlattice that is at least 7 Å across.", "The LO–TO splitting is from Born charges and ε∞ found by perturbation theory with r²SCAN.", "The optical frequencies at Γ are without the shift of the longitudinal modes.", "On a superlattice under 10 Å across the displacements may be off by 5% or more, since it has few of the long waves on which they rest.", "The sums over the modes are given whether or not the crystal survives to each temperature, and leave out anharmonicity and thermal expansion.", "An instability between the calculated wavevectors could be missed, as could a weak one to a uniform strain.", "The Debye temperature is that of a Debye spectrum with the same mean frequency, and can lie far from the usual one, which rests on the sound waves.", "The dispersion's lines are in the reciprocal axes of the conventional cell, and run from Γ up to the wave that doubles the primitive cell. A point with * is interpolated, which is least sure for the lowest branches, and can make a real mode imaginary. At ζ = 0 the longitudinal modes have their shift for that direction. On a superlattice under 10 Å across, a low mode with * can be off by half or more, as one was in our test of HfVGe.", "Wavevectors q are in the reciprocal axes of the conventional cell. After ≡ comes the shortest equivalent one.", "The remaining notes are on the crystal's structure and ground state.", "r²SCAN puts Cu's and Ag's filled d levels too high, so such a compound's gap is typically 0.6 to 1.1 eV too narrow, and can close."], "values": {"has_imaginary_modes": false, "highest_frequency_cm-1": 345, "optical_frequencies_at_gamma_cm-1": [69, 75, 80, 92, 100, 104, 108, 115, 119, 128, 131, 138, 142, 155, 192, 198, 200, 204, 218, 229, 232, 252, 264, 270, 277, 281, 284, 287, 292, 293, 304, 316, 318], "highest_longitudinal_frequency_at_gamma_cm-1": 345, "frequencies_at_zone_boundary_cm-1": {"q = (1, 0, 0) ≡ (0, 1, 0)": [26, 68, 71, 71, 83, 86, 92, 94, 101, 106, 109, 111, 114, 141, 142, 146, 152, 194, 196, 198, 200, 225, 227, 234, 249, 268, 268, 278, 278, 281, 283, 301, 310, 314, 317, 339], "q = (0, 0, 1/2)": [35, 35, 51, 51, 78, 78, 101, 101, 105, 105, 115, 115, 130, 130, 151, 151, 172, 172, 194, 194, 202, 202, 244, 244, 263, 263, 279, 279, 284, 284, 296, 296, 309, 309, 335, 335], "q = (1, 0, 1/2) ≡ (0, 1, 1/2)": [59, 59, 79, 79, 90, 90, 92, 92, 100, 100, 112, 112, 117, 117, 146, 146, 181, 181, 196, 196, 198, 198, 242, 242, 256, 256, 271, 271, 280, 280, 303, 303, 316, 316, 328, 328], "q = (1/2, 1/2, 0)": [62, 64, 91, 95, 104, 107, 108, 109, 114, 119, 132, 141, 149, 149, 156, 203, 206, 208, 218, 223, 223, 225, 233, 239, 252, 252, 272, 274, 278, 281, 288, 288, 289, 296, 319, 324], "q = (1/2, 1/2, 1/2)": [63, 63, 93, 93, 106, 106, 110, 110, 115, 115, 142, 142, 151, 151, 185, 185, 204, 204, 215, 215, 223, 223, 237, 237, 256, 256, 276, 276, 278, 278, 287, 287, 296, 296, 322, 322]}, "dispersion_cm-1": {"(ζ, 0, 0)": {"ζ = 0": [0, 0, 0, 69, 75, 80, 92, 100, 104, 108, 115, 119, 128, 131, 138, 142, 155, 192, 200, 204, 218, 229, 232, 252, 264, 270, 271, 277, 284, 287, 292, 293, 304, 316, 318, 330], "ζ = 1/2*": [62, 64, 94, 95, 102, 104, 108, 110, 114, 120, 132, 142, 148, 149, 155, 203, 206, 209, 217, 223, 225, 225, 234, 239, 250, 252, 272, 274, 279, 283, 284, 286, 292, 297, 320, 324], "ζ = 1": [26, 68, 71, 71, 83, 86, 92, 94, 101, 106, 109, 111, 114, 141, 142, 146, 152, 194, 196, 198, 200, 225, 227, 234, 249, 268, 268, 278, 278, 281, 283, 301, 310, 314, 317, 339]}, "(0, ζ, 0)": {"ζ = 0": [0, 0, 0, 69, 75, 80, 92, 100, 104, 108, 115, 119, 131, 134, 138, 142, 186, 192, 198, 200, 204, 218, 229, 232, 252, 264, 270, 277, 281, 284, 289, 293, 304, 316, 317, 341], "ζ = 1/2*": [22, 44, 64, 70, 78, 78, 82, 97, 105, 107, 113, 117, 118, 135, 141, 147, 173, 192, 198, 198, 202, 222, 228, 233, 251, 265, 271, 275, 278, 281, 288, 301, 307, 314, 317, 340], "ζ = 1": [26, 68, 71, 71, 83, 86, 92, 94, 101, 106, 109, 111, 114, 141, 142, 146, 152, 194, 196, 198, 200, 225, 227, 234, 249, 268, 268, 278, 278, 281, 283, 301, 310, 314, 317, 339]}, "(0, 0, ζ)": {"ζ = 0": [0, 0, 0, 74, 75, 80, 92, 100, 104, 108, 115, 119, 128, 131, 142, 149, 155, 192, 198, 200, 204, 218, 229, 252, 264, 270, 277, 281, 284, 287, 290, 292, 304, 316, 318, 345], "ζ = 1/4*": [16, 27, 42, 63, 68, 89, 91, 100, 103, 111, 113, 118, 129, 131, 146, 152, 154, 192, 197, 201, 202, 204, 234, 255, 256, 273, 276, 278, 280, 289, 292, 297, 303, 314, 325, 342], "ζ = 1/2": [35, 35, 51, 51, 78, 78, 101, 101, 105, 105, 115, 115, 130, 130, 151, 151, 172, 172, 194, 194, 202, 202, 244, 244, 263, 263, 279, 279, 284, 284, 296, 296, 309, 309, 335, 335]}}, "density_of_states": {"bin_width_cm-1": 20, "percent_of_modes": [0, 0, 2, 6, 8, 11, 6, 8, 2, 3, 9, 8, 6, 9, 11, 6, 3, 0]}, "mean_frequency_cm-1": 192, "mean_frequency_by_element_cm-1": {"Sr": 106, "Cu": 130, "Sc": 199, "S": 240}, "debye_temperature_of_the_mean_frequency_K": 369, "widest_gap_cm-1": 0, "zero_point_energy_meV_per_atom": 35.8, "vibrational_free_energy_meV_per_atom": {"50 K": 35, "100 K": 32, "200 K": 16, "298 K": -11, "600 K": -136, "1000 K": -361}, "vibrational_entropy_J_per_K_mol_atoms": {"50 K": 2.8, "100 K": 9.5, "200 K": 21.9, "298 K": 30.7, "600 K": 47.4, "1000 K": 59.9}, "isochoric_heat_capacity_J_per_K_mol_atoms": {"50 K": 5.9, "100 K": 14.0, "200 K": 20.9, "298 K": 23.0, "600 K": 24.4, "1000 K": 24.8}, "isochoric_specific_heat_at_298_K_J_per_g_K": 0.472, "mean_on_site_force_constant_N_per_m": {"Sr": 69, "Cu": 79, "Sc": 116, "S": 117}, "rms_displacement_along_one_axis_at_298_K_Å": {"Sr": 0.109, "Cu": 0.104, "Sc": 0.086, "S": 0.086}, "rms_displacement_along_one_axis_at_0_K_Å": {"Sr": 0.046, "Cu": 0.049, "Sc": 0.047, "S": 0.05}, "rms_displacement_by_axis_at_298_K_Å": {"Sr": {"a": 0.082, "b": 0.095, "c": 0.14}, "Cu": {"a": 0.107, "b": 0.105, "c": 0.101}, "Sc": {"a": 0.082, "b": 0.093, "c": 0.083}, "S": {"a": 0.083, "b": 0.088, "c": 0.088}}}, "structure": {"cell": {"a": 3.827, "b": 12.906, "c": 9.744}, "sites": [["Sr", "4c", 0, 0.2522, 0.25], ["Cu", "4c", 0, 0.5292, 0.25], ["Sc", "4a", 0, 0, 0], ["S", "4c", 0, 0.9275, 0.25], ["S", "8f", 0, 0.3679, 0.5587]], "relaxed_in": "r²SCAN", "starting_structure": "a calculated one, made by putting other elements into a structure from the Materials Project or the Crystallography Open Database and relaxing it with the learned potential PET-OMat"}, "ground_state": {"method": "r²SCAN", "program": "dft", "energy_above_hull_meV_per_atom": 0, "magnetic_order": "none"}, "notes_on_the_results": {"notes": ["The zone's boundary is listed only where a wave doubles the cell. The softest mode there has 32% of its kinetic energy on Sr, 32% on S, 19% on Sc and 17% on Cu, and moves the atoms mostly along c.", "The spectrum has no gap wider than 6 cm⁻¹."]}, "run_times": {"this_property": ["r²SCAN single point, 15 runs (12 atoms, 96 k-points): 17 to 40 s each on 4 vCPUs (AMD EPYC), summing to 7.8 min.", "r²SCAN single point, 40 runs (24 atoms, 48 k-points): 17 to 27 s each on 16 vCPUs (AMD EPYC), summing to 14 min.", "r²SCAN DFPT permittivity and Born charges with their ground state (12 atoms, 96 k-points, further k-points of its own for the field's response): 32 s on 16 vCPUs (AMD EPYC).", "phonopy, phonon spectrum and thermal properties from given force constants (12 atoms): 4 s on 4 vCPUs (AMD EPYC).", "phonopy, phonon density of states from given force constants (12 atoms): 3 s on 4 vCPUs (AMD EPYC).", "phonopy, phonon dispersion from given force constants (12 atoms): 2 s on 4 vCPUs (AMD EPYC).", "Together these used 4.4 vCPU-hours."]}}